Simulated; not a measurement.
{"formula": "GeO2", "space_group": "P4_2/mnm", "property": "Seebeck coefficient against doping and temperature", "of": {"carriers": "holes"}, "method": {"name": "Boltzmann equation at a constant relaxation time, on r²SCAN's bands with spin–orbit coupling", "program": "The DFT code and BoltzTraP2 26.3.1"}, "notes": ["BoltzTraP2 interpolated the bands from 118 k-points that symmetry leaves distinct, and misses further points near the edges by about 1 meV.", "Each mass is that of one parabolic band with as many holes and the same conductivity or Seebeck coefficient.", "The values without an axis are for grains of all orientations side by side.", "While one sign of carrier conducts, the coefficient depends on how the relaxation time changes with energy, and not on its length. The second set of values has scattering in proportion to the density of states, which in doped crystals missed measurements by more, nearly always falling short, and sometimes had the wrong sign.", "Doping only moves the Fermi level in the static crystal's bands, which is crude at 10²¹ per cm³. Phonon drag and polarons are left out, and whether the crystal can be so doped or so heated isn't calculated.", "The remaining notes are on the crystal's structure and ground state.", "The gap in r²SCAN is typically 20 to 30% too narrow, by our tests."], "caution": "Some of these results are doubtful; see the notes after them.", "structure": {"cell": {"a": 4.411, "c": 2.87}, "sites": [["Ge", "2a", 0, 0, 0], ["O", "4f", 0.306, 0.306, 0]], "relaxed_in": "r²SCAN", "starting_structure": "a calculated one from the Materials Project"}, "values": {"net_doping_per_cm3": [1e+18, 1e+19, 1e+20, 1e+21], "seebeck_coefficient_microvolt_per_K": {"300 K": [532, 336, 155, 46], "600 K": [627, 429, 238, 89], "900 K": [686, 488, 293, 127]}, "seebeck_coefficient_with_scattering_by_density_of_states_microvolt_per_K": {"300 K": [478, 284, 112, 20], "600 K": [570, 372, 183, 44], "900 K": [622, 425, 231, 69]}, "seebeck_coefficient_by_axis_microvolt_per_K": {"a": {"300 K": [532, 336, 154, 44], "600 K": [626, 428, 237, 86], "900 K": [683, 485, 290, 122]}, "c": {"300 K": [532, 336, 155, 49], "600 K": [629, 432, 241, 97], "900 K": [693, 496, 302, 140]}}, "conductivity_over_relaxation_time_1e18_per_ohm_m_s": {"300 K": [0.02, 0.2, 2.0, 16], "600 K": [0.019, 0.19, 1.8, 16], "900 K": [0.017, 0.17, 1.7, 15]}, "conductivity_over_relaxation_time_by_axis_1e18_per_ohm_m_s": {"a": {"300 K": [0.023, 0.23, 2.2, 19], "600 K": [0.021, 0.21, 2.1, 18], "900 K": [0.02, 0.2, 1.9, 17]}, "c": {"300 K": [0.015, 0.15, 1.4, 12], "600 K": [0.014, 0.14, 1.4, 12], "900 K": [0.013, 0.13, 1.3, 12]}}, "fermi_level_below_the_valence_band_top_eV": {"300 K": [-0.1, -0.03, 0.04, 0.24], "600 K": [-0.25, -0.13, 0.0, 0.22], "900 K": [-0.42, -0.24, -0.06, 0.2]}, "conductivity_mass_in_electron_masses": {"300 K": [1.4, 1.4, 1.4, 1.7], "600 K": [1.5, 1.5, 1.5, 1.8], "900 K": [1.6, 1.6, 1.6, 1.8]}, "seebeck_mass_in_electron_masses": {"300 K": [1.4, 1.4, 1.4, 1.5], "600 K": [1.4, 1.4, 1.4, 1.6], "900 K": [1.5, 1.5, 1.5, 1.6]}, "highest_power_factor_over_relaxation_time_1e10_W_per_m_K2_s": {"300 K": 4.8, "600 K": 13, "900 K": 25}, "doping_at_that_power_factor_per_cm3": {"300 K": 1e+20, "600 K": 4e+20, "900 K": 1e+21}, "seebeck_coefficient_at_that_power_factor_microvolt_per_K": {"300 K": 132, "600 K": 131, "900 K": 127}, "gap_of_these_bands_eV": 2.52}, "ground_state": {"method": "r²SCAN", "program": "dft", "energy_above_hull_meV_per_atom": 0, "magnetic_order": "none"}, "notes_on_the_results": {"notes": ["The bands have a gap of 2.52 eV, against a gap of 2.51 eV without spin–orbit coupling.", "Within 0.3 eV of their top, the valence bands have maxima at Γ (one valley).", "The highest power factor is sought among the dopings of 10¹⁷ to 10²¹ per cm³ that give the coefficient the carriers' own sign, and leave the Fermi level within 0.5 eV of the gap. At 900 K it is still rising at one of those limits.", "The remaining notes are on the crystal's structure and ground state.", "The crystal's relaxation began in space group Pnnm with 6 atoms in the primitive cell, and ended within 0.03 Å of the higher symmetry of space group P4_2/mnm."], "on_the_method": {"known_error": "In our only tests with gaps over 1 eV in r²SCAN, on three oxides and TiCoSb, whose gaps reach 2.2 eV, it fell short of all 14 measured coefficients, typically by a third."}}, "run_times": {"this_property": ["r²SCAN+SOC single point with band energies, 3 runs (6 atoms, 160 k-points): from 6 s (bands at 19 k-points) to 16 s (bands at 80 k-points) on 4 vCPUs, summing to 36 s.", "BoltzTraP2, band interpolation and Boltzmann transport (6 atoms, 4 bands, 118 irreducible k-points): 5 s on 4 vCPUs (AMD EPYC).", "BoltzTraP2, band interpolation and search for valleys (6 atoms, 4 bands, 118 irreducible k-points): 3 s on 4 vCPUs (AMD EPYC).", "Together these used 2.9 vCPU-minutes."]}}